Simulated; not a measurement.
{"formula": "CuAlCl4", "space_group": "P-42c", "property": "point defect", "of": {"defect": "Si on Al's site"}, "method": {"name": "r²SCAN supercell at one k-point, searched from several starting structures in PBEsol, corrected for its size, and set against HSE06's band edges", "program": "VASP 6.6.1, with our DFT code for the band edges and the permittivity, and pydefect 0.10.1 for the correction"}, "notes": ["Charges from +1 to −1 were calculated, in a supercell of 48 atoms whose images lie 10.9 Å apart. There, at one mean-value k-point, away from Γ, VASP relaxed eleven defect structures with PBEsol, and then, with r²SCAN, the best at each charge that the defect held. A relaxation stops, often at its first step in the second functional, once it is predicted to gain under 4 meV more in the first or 8 meV in the second, and that gain is counted. One that runs out of steps may have up to 50 meV left. The size correction (after Kumagai and Oba) uses a static permittivity of 4.1 to 5.4 by axis.", "The remaining notes are on the crystal's structure and ground state.", "r²SCAN puts Cu's and Ag's filled d levels too high, so such a compound's gap is typically 1 to 2 eV too narrow, and can close."], "caution": "Some of these results are doubtful; see the notes after them.", "values": {"host_band_gap_eV": 4.49, "stable_charges": [1, -1], "transition_levels": [{"charges": "+1/-1", "above_valence_band_eV": 2.15, "below_conduction_band_eV": 2.34}], "formation_energy_with_fermi_level_at_valence_band_top_eV": {"+1": 0.01, "-1": 4.31}, "formation_energy_with_fermi_level_in_mid_gap_eV": 2.07, "growth_for_these_energies": {"favours_the_defect": "most", "chemical_potentials_from_elements_at_0_K_eV": {"Si": -2.37, "Al": -3.54}, "in_equilibrium_with": ["elemental Cu", "solid SiCl₄ from the Materials Project"]}}, "structure": {"cell": {"a": 5.432, "c": 10.016}, "sites": [["Cu", "2e", 0, 0, 0], ["Al", "2b", 0.5, 0, 0.25], ["Cl", "8n", 0.2329, 0.2711, 0.6278]], "relaxed_in": "r²SCAN", "starting_structure": "a calculated one from the Materials Project"}, "ground_state": {"method": "r²SCAN", "program": "our DFT code", "energy_above_hull_meV_per_atom": 0, "magnetic_order": "none"}, "notes_on_the_results": {"notes": ["Aligned by the mean electrostatic potential, HSE06's valence-band top lies 1.21 eV below r²SCAN's, and its conduction-band bottom 0.23 eV above r²SCAN's, whose gap is 3.05 eV with the supercell's settings. Unless it is said below, a deep level stays put while those edges move, so its depth changes by that edge's shift.", "The level (+1/−1) takes more than one electron at once (negative U), and there the charge 0 lies 0.47 eV higher with its hole self-trapped (and its self-interaction taken out).", "At a charge of +1, it has 4 Cl at 2.02 Å, where Al had 4 Cl at 2.16 Å. At a charge of −1, it has 3 Cl at 2.05 to 2.20 Å and 1 Cu at 2.18 Å, where Al had 4 Cl at 2.16 Å (of which 1 Cl is now 4.56 Å away), and lies 1.3 Å off the site, and 2 Cl atoms have moved 1.3 to 1.4 Å off their sites.", "The following capture's numbers are only for information, and aren't settled, since one of its two states is never stable. At a charge of 0 the defect can capture an electron from the conduction-band bottom, which frees 2.81 eV. The atoms then move, by 3.8 amu^½ Å in mass-weighted distance, and give 0.52 eV to phonons, so the emission peaks at 2.29 eV. Of that relaxation, 0.26 eV is the correction for the cell's size, mostly for the ions' polarisation beyond it. The motion and its forces are only those within the cell. By the forces that set off that motion, the phonons' mean energy is 40 meV, and so the Huang–Rhys factor is 13. That makes the band 0.34 eV wide at half its height in the cold, and 0.42 eV at 300 K. The two states' parabolas cross 2.5 eV up, which is the classical barrier to capture without light. Any error in HSE06's gap passes into these energies. This capture is at the level (0/−1), 1.69 eV above the valence-band top and 2.81 eV below the conduction-band bottom. That isn't among the levels above, since the state at a charge of 0 misses being stable by 0.47 eV where it comes nearest. In that state the hole traps itself. 82% of its orbital is on one Cu, with 14% in all on two Cl nearby. The Cu's 4 bonds to Cl, of 2.28 to 2.35 Å, change by between −0.10 and +0.05 Å.", "With the Fermi level at the valence-band top, the formation energy is 2.63 eV at a charge of 0. By these runs that charge is never stable.", "Cl₂ is taken as no richer than at 1000 K and 1 bar, and all else is at 0 K. With the Fermi level less than 0.18 eV below the conduction-band bottom its energy is below zero, so it would form until it had pushed the Fermi level back.", "Only the nearest neighbours are listed, so longer bonds may be left out. HSE06 often makes so wide a gap too narrow, by a few tenths of an eV or, in the widest, by over 2 eV, so levels may lie further from one edge or both than is given, and one just inside the true gap may be missed. The edges' error also passes into the formation energies of charged states, and of those with a shallow or localised carrier."], "on_the_method": {"known_error": "Twenty donors' levels were 0.15 eV from measured ones on average, but the seven deeper than 0.1 eV were 0.4 off and the worst 1.4; formation energies were 0.5 eV off for Schottky and Frenkel pairs, nearly all in halides, and a like calculation of neutral oxygen vacancies was 0.8 eV off."}}, "run_times": {"this_property": ["Our DFT code, r²SCAN single point (12 atoms, 36 k-points): 6 s on 4 vCPUs (Intel Xeon 6975P-C).", "Our DFT code, HSE06 single point with band energies (12 atoms, 18 k-points, bands at 1 k-point): 29 s on 16 vCPUs (AMD EPYC).", "Our DFT code, r²SCAN single point with band energies (12 atoms, 64 k-points, bands at 4 k-points): 13 s on 4 vCPUs (AMD EPYC).", "Our DFT code, r²SCAN DFPT Γ-point phonons, permittivity and Born charges with their ground state (12 atoms, 36 k-points, further k-points of its own for the field's response): 62 s on 4 vCPUs (Intel Xeon 6975P-C).", "pydefect, finite-size charge corrections, 18 runs: 2 to 5 s each on 4 vCPUs, summing to 57 s.", "Its runs, timed or not, include those on the perfect crystal, and any on an element, but not those behind its hull of competing phases."]}}